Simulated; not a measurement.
{"formula": "CH3Cl", "space_group": "Cmc2_1", "property": "effective masses", "method": {"name": "r²SCAN+rVV10 without spin–orbit coupling or phonons, as the bare bands' conductivity masses, averaged over each edge's carriers at 300 K", "program": "The DFT code and BoltzTraP2 26.3.1"}, "notes": ["A carrier's mass is the harmonic mean over directions.", "The distance to the next band is the least at one k-point, among the states within 0.1 eV of the edge.", "Coordinates of k are in the reciprocal axes of the conventional cell.", "The remaining notes are on the crystal's structure and ground state.", "In a crystal of molecules, the gap in r²SCAN+rVV10 was typically 35 to 45% narrower than by G₀W₀ in our tests."], "caution": "Some of these results are doubtful; see the notes after them.", "values": {"electron_mass_mₑ": 0.94, "electron_masses_by_direction_mₑ": {"along b": 0.72, "along c": 1.1, "along a": 1.1}, "electron_density_of_states_mass_mₑ": 1.5, "effective_density_of_conduction_states_at_300_K_per_cm3": 4.6e+19, "conduction_bottom_at": "near k = (0, 0.34, 0)", "distance_to_the_next_conduction_band_eV": 0.91, "hole_mass_mₑ": 3.0, "hole_masses_by_direction_mₑ": {"along c": 2.5, "along b": 2.5, "along a": 5.2}, "hole_density_of_states_mass_mₑ": 8.4, "effective_density_of_valence_states_at_300_K_per_cm3": 6.1e+20, "valence_top_at": "zone-boundary point k = (1, 0, 0)", "distance_to_the_next_valence_band_eV": 0.0}, "structure": {"cell": {"a": 6.201, "b": 4.93, "c": 7.328}, "sites": [["C", "4a", 0, 0.1194, 0], ["H", "4a", 0, 0.0782, 0.4346], ["H", "8b", 0.1448, 0.1479, 0.0813], ["Cl", "4a", 0, 0.373, 0.8238]], "relaxed_in": "r²SCAN+rVV10", "starting_structure": "a calculated one from the Materials Project"}, "ground_state": {"method": "r²SCAN+rVV10", "program": "dft", "energy_above_hull_meV_per_atom": 65, "magnetic_order": "none"}, "notes_on_the_results": {"on_the_method": {"known_error": "We have no test on crystals of molecules or on bands as narrow as its holes', whose masses depend strongly on the functional, and whose real carriers often hop as small polarons."}}, "run_times": {"this_property": ["r²SCAN+rVV10 single point with band energies, 2 runs (10 atoms, 96 k-points): 14 s (bands at 2 k-points) and 18 s (bands at 100 k-points) on 4 vCPUs (Intel Xeon).", "r²SCAN+rVV10 single point with band energies, 4 runs (10 atoms, 96 k-points): from 7 s to 11 s (both of those: bands at 320 k-points) on 16 vCPUs (Intel Xeon), summing to 40 s.", "BoltzTraP2, band interpolation and Boltzmann transport (10 atoms, 6 bands, 613 irreducible k-points): 9 s on 4 vCPUs (Intel Xeon).", "Together these used 13 vCPU-minutes."]}}